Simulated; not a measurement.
{"title": "SiCl₂(g) → SiCl₂*, at the two atoms of one dimer (bare Ge and bare Ge) on Ge(001)-2×1", "sort": "addition to dangling bonds", "process": "epitaxy on Ge from the vapour, or its doping, pretreatment or contamination", "equation": "SiCl₂(g) → SiCl₂*", "surface": "Ge(001)-2×1: rows of dimers, eight to a cell. It is clean. The site is the two atoms of one dimer (Ge and Ge), which are bare. In the equation, * marks a group on the surface.", "molecules": ["dichlorosilylene"], "series": [{"series": "addition to dangling bonds, as the crystal changes (reaction: SiCl₂(g) → SiCl₂*; face: (001)-2×1; cover of the other sites: none; site: the two atoms of one dimer)", "what_changes": "the crystal", "here": "Ge, at the two atoms of one dimer (bare Ge and bare Ge)"}, {"series": "addition to dangling bonds, as the reaction changes (crystal: Ge; face: (001)-2×1; cover of the other sites: none; at the two atoms of one dimer (bare Ge and bare Ge))", "what_changes": "the reaction", "here": "SiCl₂(g) → SiCl₂*"}, {"series": "addition to dangling bonds, as the cover of the other sites changes (reaction: SiCl₂(g) → SiCl₂*; crystal: Ge; face: (001)-2×1; at the two atoms of one dimer (bare Ge and bare Ge))", "what_changes": "the cover of the other sites", "here": "none"}, {"series": "addition to dangling bonds, as the site changes (reaction: SiCl₂(g) → SiCl₂*; crystal: Ge; face: (001)-2×1; cover of the other sites: none)", "what_changes": "the site", "here": "at the two atoms of one dimer (bare Ge and bare Ge)"}], "method": {"slab": "The slab has 7 atomic layers, and was built at the bulk's r²SCAN+rVV10 lattice constants. Its lowest two layers are held, as is the underside's ending of H. The top's reconstruction and cover were chosen, and weren't tested against others. For this record DFT relaxed all but the 64 held atoms of the slab's 144 (Ge₁₁₂H₃₂), in a periodic cell of 16.00 by 16.00 Å at 90° (2.56 nm²) that is 27.5 Å high.", "dft": "Plane-wave PAW DFT in our DFT code, with a cutoff of 510 eV (around which the plane waves fade out), the single k-point (0.25, 0.25), Gaussian smearing of 0.02 eV and a dipole correction. Each gas is one molecule in a box, at the same cutoff. Structures were converged on r²SCAN+rVV10's own forces, to 0.03 eV/Å unless a doubt says otherwise, by our optimiser, in which a learned potential only chooses the next point. Each energy is then a single point with a search for lower electronic states, magnetic ones included. The values in HSE06-D3(BJ), rev-vdW-DF2 and RPBE are such single points on r²SCAN+rVV10's structures, and not those methods' own minima or saddles. RPBE has no dispersion term, so can put a state that dispersion binds, as it does a large adsorbed molecule, far too high.", "search": "Paths were searched with the potential PET-MAD (PET-MAD-S 1.6, learned from r²SCAN without spin), with D3(BJ) added. From 1 choice of reacting atoms it relaxed 95 poses with the bonds half made, tried to climb from 4 of them to saddles, and drove the bonds from 10 other starts, and found 6 paths, repeats included. One of the lowest paths was then tried in DFT. A lower path, or another reaction altogether, may exist. Any barrier between the gas and the path's start wasn't searched for in DFT.", "zero_point_terms": "They are harmonic, from the vibrations of 9 atoms at and around the reacting bonds, with all the others held. Each is for r²SCAN+rVV10's own states, and needn't suit a method whose value is between others."}, "known_errors": ["This sort of step missed our check against measurements. Against the measured activation energy of acetylene's sticking on Si(001), with zero-point terms added and the lowest of our mechanisms, r²SCAN+rVV10 was 0.50 eV too low (311% of its size). On the same structures the error was 0.48 eV (302%) in HSE06-D3(BJ), 0.41 eV (255%) in rev-vdW-DF2, 0.01 eV (6%) in RPBE. An apparent activation energy of sticking is only a rough measure of the saddle's energy from the gas.", "In 94 random steps of this kind, a second search with two to four times the tries found a path more than 0.1 eV lower, or one with no barrier, in 6, where barriers averaged 1.0 eV. Six slower ones hadn't ended, and neither search can find a mechanism that wasn't among its routes.", "On our structures, mostly of non-metals, VASP's single points repeated 133 of r²SCAN+rVV10's barriers to 0.008 eV on average (1% of their mean size), and 159 reaction energies to 0.012 eV (1%). A finer k-mesh moved such values by under 0.01 eV on average (under 1%), and by 0.17 eV at most.", "Energies are electronic ones, extrapolated to no smearing, with no zero-point, thermal or entropy terms and no spin–orbit coupling. They hold for this slab and coverage, and the slab's size wasn't varied for this case."], "reacting_bonds": {"site_and_mechanism": "the Si atom bridges the two sites", "bonds_to_form": ["Si145–Ge11", "Si145–Ge12"]}, "outcome": "No barrier was found along this path. DFT followed it downhill to the reacted state. It starts 0.20 eV below the reactants apart, with the gas's nearest atom 4.1 Å from one of the surface's. The gas can also stay whole, as the adsorbed complex, and the barrier from that is unknown.", "values": [{"quantity": "barrier from the path's start to its end", "definition": "No saddle was found, in r²SCAN+rVV10. The other methods didn't test that.", "eV": {"r²SCAN+rVV10": 0.0}}, {"quantity": "adsorption energy, with a bond of the step's already formed", "definition": "The energy of the adsorbed complex less that of the reactants apart. In that state Ge11–Si145 formed already, so the step has begun. Only places near the reacting sites were searched.", "eV": {"r²SCAN+rVV10": -1.42, "HSE06-D3(BJ)": -1.51, "rev-vdW-DF2": -1.14, "RPBE": -0.56}, "agreement": "The slab's 3 methods with dispersion agree on the sign, and span 0.37 eV, or 26% of r²SCAN+rVV10's value. RPBE, without dispersion, has the same sign as r²SCAN+rVV10.", "zero_point_term_to_add_eV": {"r²SCAN+rVV10": 0.04}}, {"quantity": "reaction energy", "definition": "The energy of the path's end less that of the reactants apart. It's negative where the step releases energy. The product is the minimum in which this path ends, and may not be the lowest.", "eV": {"r²SCAN+rVV10": -2.24, "HSE06-D3(BJ)": -2.24, "rev-vdW-DF2": -1.69, "RPBE": -1.17}, "agreement": "The slab's 3 methods with dispersion agree on the sign, and span 0.55 eV, or 25% of r²SCAN+rVV10's value. RPBE, without dispersion, has the same sign as r²SCAN+rVV10.", "zero_point_term_to_add_eV": {"r²SCAN+rVV10": 0.06}}], "states": {"about": "All of these are r²SCAN+rVV10's, unless a key names another method. An atom's number is its place in the cell, and a bonded neighbour is any atom within about 1.3 times the sum of the covalent radii, which at a saddle can be a mere contact. Energies count from the surface before the step, with any arriving gas far away. Bader's charges are left out where their basins were doubtful, and on a slab with covalent bonds between like atoms, where their signs can mislead. Löwdin's are on another scale, and are too positive by the electrons that their orbitals miss, as their mean shows. A slab's gap and edges are those of the whole thin slab at its k-points, surface states and underside included, so they aren't the material's own. Those points omit Γ, so they can overstate even the slab's gap, and serve only to compare states. Where a molecule has no bound empty level, its LUMO is a state of its box. The dipole is the whole cell's, and is positive where its positive end is on top.", "in_order": [{"state": "the surface before the step", "is": "a minimum", "bonded_neighbours_Å": {"Ge11": "Ge27 2.44, Ge23 2.44, Ge12 2.53", "Ge12": "Ge24 2.53, Ge28 2.53, Ge11 2.53"}, "loewdin_charges_e": {"Ge11": 0.2, "Ge12": -0.09, "mean of all atoms": 0.03}, "gap_eV": {"r²SCAN+rVV10": 0.72, "HSE06-D3(BJ)": 1.07}, "band_edges_from_the_vacuum_eV": {"r²SCAN+rVV10": {"highest_filled": -5.14, "lowest_empty": -4.41}, "HSE06-D3(BJ)": {"highest_filled": -5.23, "lowest_empty": -4.15}}, "dipole_e_Å": -0.1}, {"state": "the arriving gas", "is": "a molecule of SiCl₂", "bonded_neighbours_Å": {"Si145": "Cl146 2.08, Cl147 2.08"}, "loewdin_charges_e": {"Si145": 0.6, "mean of all atoms": 0.06}, "homo_lumo_gap_eV": {"r²SCAN+rVV10": 3.3, "HSE06-D3(BJ)": 4.12}}, {"state": "the adsorbed complex", "is": "a minimum off the path, the lowest that was found with the gas whole, which may lie at another site", "energy_eV": -1.42, "lengths_Å": {"Si145–Ge11": 2.33, "Si145–Ge23": 3.74}, "bonded_neighbours_Å": {"Ge11": "Si145 2.33, Ge27 2.47, Ge23 2.53, Ge12 2.61", "Ge23": "Ge39 2.47, Ge38 2.49, Ge7 2.52, Ge11 2.53", "Si145": "Cl146 2.03, Cl147 2.03, Ge11 2.33"}, "loewdin_charges_e": {"Ge11": -0.07, "Ge23": 0.04, "Si145": 0.8, "mean of all atoms": 0.03}, "gap_eV": {"r²SCAN+rVV10": 0.76, "HSE06-D3(BJ)": 1.11}, "dipole_e_Å": 0.07}, {"state": "the path's start", "is": "no minimum, but the point from which DFT's free relaxation began, as the potential's search placed it", "energy_eV": -0.2, "lengths_Å": {"Si145–Ge11": 4.42, "Si145–Ge12": 4.09}}, {"state": "the path's end", "is": "a minimum", "energy_eV": -2.24, "lengths_Å": {"Si145–Ge11": 2.37, "Si145–Ge12": 2.35}, "bonded_neighbours_Å": {"Ge11": "Si145 2.37, Ge23 2.46, Ge27 2.46, Ge12 2.62", "Ge12": "Si145 2.35, Ge24 2.44, Ge28 2.44, Ge11 2.62", "Si145": "Cl146 2.06, Cl147 2.06, Ge12 2.35, Ge11 2.37"}, "loewdin_charges_e": {"Ge11": -0.09, "Ge12": -0.08, "Si145": 0.73, "mean of all atoms": 0.03}, "gap_eV": {"r²SCAN+rVV10": 0.76, "HSE06-D3(BJ)": 1.11}, "dipole_e_Å": -0.24}]}, "structures": {"about": "Positions in Å of the reacting groups and the atoms that hold them, with the vacuum along +z. The slab is periodic in its plane, so two bonded atoms may be printed a cell apart. The minima and saddles are r²SCAN+rVV10's.", "the path's start": "Ge11 8.98 8.00 14.93; Ge12 11.37 8.01 15.77; Ge23 8.08 5.87 14.13; Ge24 11.92 6.14 14.15; Ge27 8.08 10.13 14.13; Ge28 11.92 9.88 14.14; Si145 9.35 8.11 19.33; Cl146 10.57 7.45 20.88; Cl147 8.99 10.08 19.92", "the path's end": "Ge11 8.63 8.00 15.21; Ge12 11.25 8.00 15.25; Ge23 8.10 5.86 14.13; Ge24 11.91 5.97 14.06; Ge27 8.10 10.14 14.13; Ge28 11.91 10.02 14.07; Si145 9.93 8.00 17.19; Cl146 10.00 6.34 18.40; Cl147 10.01 9.70 18.35"}, "run_times": ["relaxations with the learned potential PET-MAD and D3(BJ) (144 atoms): 27 s on 8 vCPUs (AMD EPYC).", "r²SCAN+rVV10 relaxation in our DFT code, with the learned potential PET-MAD choosing the steps, 3 runs (144 to 147 atoms): 70 to 517 s each on 16 vCPUs (AMD EPYC, Intel Xeon).", "r²SCAN+rVV10 single point in our DFT code, with a search for lower electronic states, 5 runs (144 to 147 atoms): 153 to 766 s each on 16 vCPUs (AMD EPYC, Intel Xeon).", "search for the step's paths with the learned potential PET-MAD and D3(BJ) (147 atoms): 1,803 s on 16 vCPUs (AMD EPYC).", "r²SCAN+rVV10 relaxation of a molecule in our DFT code, with the learned potential PET-MAD choosing the steps (3 atoms): 15 s on 8 vCPUs (AMD EPYC).", "r²SCAN+rVV10 single point of a molecule in our DFT code, with a search for lower electronic states (3 atoms): 24 s on 8 vCPUs (AMD EPYC).", "r²SCAN+rVV10 search for saddles and their ends in our DFT code, with the learned potential PET-MAD choosing the steps (147 atoms): 617 s on 16 vCPUs (AMD EPYC).", "rev-vdW-DF2 single point of a molecule in our DFT code, with a search for lower electronic states (3 atoms): 11 s on 8 vCPUs (AMD EPYC).", "RPBE single point of a molecule in our DFT code, with a search for lower electronic states (3 atoms): 6 s on 8 vCPUs (AMD EPYC).", "HSE06-D3(BJ) single point of a molecule in our DFT code, with a search for lower electronic states (3 atoms): 16 s on 8 vCPUs (AMD EPYC).", "rev-vdW-DF2 single point in our DFT code, with a search for lower electronic states (144 atoms): 159 s on 16 vCPUs (AMD EPYC).", "RPBE single point in our DFT code, with a search for lower electronic states (144 atoms): 130 s on 16 vCPUs (AMD EPYC).", "HSE06-D3(BJ) single point in our DFT code, with a search for lower electronic states (144 atoms): 44 s on one H200.", "rev-vdW-DF2 single points on 2 structures in our DFT code, with a search for lower electronic states (147 atoms): 410 s on 16 vCPUs (AMD EPYC).", "RPBE single points on 2 structures in our DFT code, with a search for lower electronic states (147 atoms): 641 s on 16 vCPUs (Intel Xeon).", "HSE06-D3(BJ) single points on 2 structures in our DFT code, with a search for lower electronic states (147 atoms): 82 s on one H100.", "r²SCAN+rVV10 force constants by finite differences in our DFT code, 3 runs (144 to 147 atoms): 1,263 to 2,381 s each on 16 vCPUs (AMD EPYC).", "r²SCAN+rVV10 force constants by finite differences in our DFT code (3 atoms): 42 s on 8 vCPUs (AMD EPYC)."]}